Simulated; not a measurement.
{"formula": "LaMg2CrN4", "space_group": "Pmn2_1", "property": "refractive index and optical absorption", "method": {"name": "r²SCAN by independent particles, moved to HSE06's gap, without excitons, local fields, phonons or spin–orbit coupling", "program": "dft", "known_error": "We have no test on magnets, and in our tests on 54 other crystals with direct gaps over 1.2 eV, it missed the refractive index measured below the gap by 3% on average."}, "notes": ["HSE06 can open a false gap in a magnetic chalcogenide, pnictide or intermetallic compound of V, Cr, Fe, Co or Ni that is really a metal, or make a real gap far too wide: in one of our tests three times the measured one.", "The onsets share the error of HSE06's gap. In our tests on 44 magnetic insulators of 3d metals, HSE06 missed the measured gap, mostly an edge of absorption, by 0.7 eV on average, and was usually too wide.", "Coordinates of k are in the reciprocal axes of the conventional cell.", "The remaining notes are on the crystal's structure and ground state.", "r²SCAN can choose the wrong magnetic order, or give one to a crystal that really has none."], "caution": "Some of these results are doubtful; see the notes after them.", "structure": {"cell": {"a": 7.091, "b": 5.782, "c": 5.413}, "sites": [["La", "2a", 0, 0.1503, 0], ["Mg", "4b", 0.2448, 0.3374, 0.4846], ["Cr", "2a", 0, 0.805, 0.4766], ["N", "2a", 0, 0.1183, 0.5187], ["N", "2a", 0, 0.766, 0.1504], ["N", "4b", 0.2047, 0.6733, 0.6063]], "relaxed_in": "r²SCAN", "starting_structure": "a calculated one from the Alexandria database"}, "values": {"refractive_index_at_long_wavelengths": 2.54, "electronic_permittivity": 6.46, "refractive_index_at_589_nm": 3.1, "refractive_index_at_589_nm_by_polarisation": {"along a": 3.45, "along b": 2.66, "along c": 3.31}, "birefringence_at_long_wavelengths": 0.201, "birefringence_at_589_nm": 0.788, "abbe_number": null, "onset_of_direct_absorption_at_1_per_μm_eV": 1.92, "onset_above_band_gap_eV": 0.24, "onset_of_direct_absorption_at_10_per_μm_eV": 1.98, "direct_absorption_at_589_nm_per_μm": 33, "efficiency_of_an_ideal_solar_cell_0.5_μm_thick_by_direct_absorption_percent": 18.1}, "ground_state": {"method": "r²SCAN", "program": "dft", "energy_above_hull_meV_per_atom": 80, "magnetic_order": "ferromagnetic"}, "notes_on_the_results": {"notes": ["Every transition is moved up by 1.61 eV, which makes the least direct gap 1.92 eV, as in HSE06. The band gap in HSE06 is 1.68 eV, and without phonons nothing is absorbed between the two.", "The transition across r²SCAN's least direct gap, at a point near k = (0, 0.36, 0.37), is forbidden or nearly so: its Kane energy 2|p|²/m is under 0.01 eV. No transition at that point up to 3.0 eV higher has a mean Kane energy of 1 eV. But absorption is strong just above that gap, so the transition across the least direct gap doesn't describe the edge.", "The polarisations' onsets lie close together: their spread, from where one reaches 1 per μm to where all do, is 0.07 eV.", "Up to 9 eV, the mean ε₂, smoothed by 0.1 eV, has peaks of 6.9 at 2.1 eV and 8.6 at 7.2 eV.", "Light of 589 nm lies above the direct gap, so the index there is the real part of a complex one, which we haven't tested and which can change fast with the wavelength. The mean index doesn't rise from 656 nm to 486, where it is 3.25 and 2.09, so it has no Abbe number.", "Sunlight (AM1.5G) offers 23.1 mA/cm² above the band gap of 1.68 eV, of which a film 500 nm thick on a mirror, with no reflection at its front, absorbs 14.4 by direct transitions. With only the radiative loss of a perfect absorber with that gap, a film's efficiency would be 18.1%. That is as uncertain as the absorption near the edge.", "The shift exceeds the gap that it corrects, so the strength of the absorption near the edge is uncertain. Where that absorption is strong, the index is uncertain too, even at long wavelengths. In a magnet one shift for all transitions is crude, and those within an ion's own shell, which colour many such crystals, are missing. r²SCAN misplaces the f levels of La, so the transitions from or to them are unreliable.", "The remaining notes are on the crystal's structure and ground state.", "Calculated moments can open a gap as narrow as this crystal's in one that is really a metal, as r²SCAN's do in TaSe₂, though a real gap may also be wider."]}, "run_times": {"this_property": ["HSE06 single point with band energies (16 atoms, 36 k-points, bands at 9 k-points, spin-polarised): 44 s on 16 vCPUs (AMD EPYC).", "r²SCAN single point with independent-particle optics (16 atoms, 192 k-points, 48-point k-mesh for the optics, 148 bands, k·p interpolation between the k-points, spin-polarised): 45 s on 16 vCPUs (AMD EPYC).", "r²SCAN single point with independent-particle optics (16 atoms, 192 k-points, 1 k-point for the optics, 53 empty bands, spin-polarised): 58 s on 16 vCPUs (AMD EPYC).", "Together these used 39 vCPU-minutes."]}}